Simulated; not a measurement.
{"formula": "Ag3Sn", "space_group": "P-6m2", "property": "electric field gradients and quadrupole couplings", "method": {"name": "r²SCAN", "program": "dft", "known_error": "In our tests on 74 crystals, 83 quadrupole couplings of various elements lay typically 10% from the measured ones, and within 25% four times in five, though small ones can be far off."}, "notes": ["The gradients are for atoms at rest. Vzz is the tensor's principal value of largest size. A site's number counts its element's sites in the structure's order.", "Spin–orbit coupling is left out, which can move the gradients at and beside Sn. In our tests it moved some heavy elements' by next to nothing, and Bi's in Bi₂Se₃ by over half.", "The remaining notes are on the crystal's structure and ground state.", "r²SCAN puts grey tin, the reference for Sn, about 0.1 eV per atom too far below white tin, the metal (against the real difference in Mehl et al., arXiv:2010.07168). So a metal's formation energy can be about 0.1 eV too high for each Sn atom, as our fit to measured intermetallics also finds, with a wide scatter. That changes its energy above the hull only where elemental Sn is a competing phase."], "caution": "Some of these results are doubtful; see the notes after them.", "structure": {"cell": {"a": 3.083, "c": 9.501}, "sites": [["Ag", "1a", 0, 0, 0], ["Ag", "2h", "1/3", "2/3", 0.2367], ["Sn", "1b", 0, 0, 0.5]], "relaxed_in": "r²SCAN", "starting_structure": "a calculated one from the Alexandria database"}, "values": {"sites": {"Ag1": {"Vzz_1e21_V_per_m2": -2.74, "asymmetry": 0.0, "Vzz_axis": "along c"}, "Ag2": {"Vzz_1e21_V_per_m2": 0.85, "asymmetry": 0.0, "Vzz_axis": "along c"}, "Sn": {"Vzz_1e21_V_per_m2": -5.51, "asymmetry": 0.0}}}, "ground_state": {"method": "r²SCAN", "program": "dft", "energy_above_hull_meV_per_atom": 129, "magnetic_order": "none"}, "notes_on_the_results": {"notes": ["At Ag2, a coarser mesh of k-points changes the gradient by 16%.", "By Löwdin's projections, Ag1's d orbitals hold 9.89 electrons, and dxy + dx²−y² − (dxz + dyz)/2 − dz² is +0.01, with z along the axis of Vzz; Ag2's d orbitals hold 9.87 electrons, and dxy + dx²−y² − (dxz + dyz)/2 − dz² is +0.02, with z along the axis of Vzz. These counts move charge from anions to cations, so they compare only between sites with like neighbours, and to about 0.03 electron. A positive imbalance makes Vzz more positive, but uneven p orbitals, which aren't counted, often outweigh it.", "At Sn, a coarser mesh of k-points may change the gradient by up to a quarter, or by 0.04 × 10²¹ V/m² where it is small.", "The remaining notes are on the crystal's structure and ground state.", "Another structure of this formula, one built by analogy in space group Cmcm, lies 110 meV per atom below the crystal.", "Another structure of this formula, a measured one (COD 9011118) in space group Pmmn, lies 108 meV per atom below the crystal."]}, "run_times": {"this_property": ["r²SCAN single point with electric field gradients (4 atoms, 15,552 k-points): 15 s on 16 vCPUs (AMD EPYC).", "r²SCAN single point with electric field gradients (4 atoms, 6,084 k-points): 16 s on 4 vCPUs (AMD EPYC).", "r²SCAN single point (4 atoms, 3,388 k-points): 14 s on 4 vCPUs (AMD EPYC).", "Together these used 6.0 vCPU-minutes."]}}